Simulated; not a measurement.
{"title": "A matched pair for the selective deposition of HfO₂: Hf(NEtMe)₄, with hexyne as the inhibitor, on Cu(111) and on HfO₂", "precursor": "Hf(NEtMe)₄ [tetrakis(ethylmethylamido)hafnium]", "inhibitor": "hexyne [3-hexyne]", "co-reactant": "H₂O [water]", "series": ["Selective deposition: each precursor, after hexyne [3-hexyne], on two surfaces. The first is bare Cu(111), and the second is amorphous HfO₂ with 6.7 OH per nm²", "Selective deposition: Hf(NEtMe)₄ [tetrakis(ethylmethylamido)hafnium], after each inhibitor, on two surfaces. The first is bare Cu(111), and the second is amorphous HfO₂ with 6.7 OH per nm²"], "method": "Plane-wave PAW DFT, on periodic slabs. Learned potentials quenched any glass and proposed the poses and paths, and r²SCAN+rVV10 refined the lowest, so it gives the structures, bond lengths and charges. The other functionals' energies are single points on those structures, with hybrids only where the slab has a gap. A lower pose or path may exist, and only a few sorts of first reaction were searched. On a layer those were up to three sorts at what is left of the surface, and one attack on the inhibitor.", "known_errors": "Such calculations failed our test of whether they predict a measured selectivity. A kinetic rule, which we fixed beforehand, turned their energies into a call of growth on one surface, on the other, or with no selectivity. It was right for 22 of 50 published cases (44%), where always saying “no selectivity” is right for 25. Of the 25 selective cases it got 6 and had 3 backwards, and it called 9 of the other 25 selective. Where all the functionals agreed it was right for 19 of 38. On 24 further cases it got 11, as does that same guess. This tests the slabs, the energies and that rule together, and says nothing of any one energy's accuracy. The simpler comparisons of rates that are given here weren't tested themselves, and neither they nor the methods' agreement should be read as a forecast of whether or where a film grows. Each surface is one small, ideal patch, which is taken to stay as it is. A rate is that of the most reactive site that was found, however scarce, so a face with few such sites can seem as reactive as one with many. Steps, grain boundaries, dirt, later reactions, the precursor's decomposition in the gas and the growth of nuclei are left out, so a ratio of first steps' rates isn't a film's selectivity. This method's transition states missed our check against measurements: r²SCAN+rVV10 put 18 of 19, mostly of small molecules on silicon and metals, lower against the gas than experiments do, and was off by 0.38 eV on average (76% of their mean size, or 3.7 decades in a rate at 250 °C), and rev-vdW-DF2 by 0.30 eV (59%). A second check judged r²SCAN+rVV10's mean errors by pass marks that we fixed beforehand. Its measurements are mostly of small molecules, and its desorptions mostly of weakly bound ones, near 200 K. The 55 free-energy barriers to desorption from metals were 22% off, mostly too high, which passes, but is no better than guessing one value for all (rev-vdW-DF2 was 30% off, mostly too low, and misses). Without Au and Ag r²SCAN+rVV10's error is 32%, which would miss. The 31 on bare oxides and graphite were 18% off, which passes (rev-vdW-DF2 was 29% off, and misses). The 20 prefactors of desorption were 1.5 decades off, mostly too high, which only just passes, but is no better than guessing one value for all. The 16 free-energy barriers to a first reaction on metals were 26% off, mostly too low, which misses (rev-vdW-DF2 was 26% off, mostly too low, and misses). The 14 free-energy barriers to a layer's decomposition on metals were 51% off, mostly too high, which misses, and is no better than guessing one value for all (rev-vdW-DF2 was 50% off, and misses). The worst was four times too high, in a perfect layer that left its fragments no free site, and 3 more layers gave no value. The 10 chances that a precursor reacts at a collision were 4.2 decades off, too high in 8, which misses, and is no better than guessing one value for all (rev-vdW-DF2 was 4.0 decades off, too high in 8, and misses). About half of those references are our estimates from the dose that saturates a face, whereas the calculation is for its best site. The 12 chances that H₂ or CH₄ reacts at a collision with a metal were 1.6 decades off, too high in 12, which passes (rev-vdW-DF2 was 1.0 decades off, too high in 10, and passes). The 43 full layers' densities were 27% off, which misses. On metals the outcome was right for 42 of 43 molecules that react on heating, and 18 of 27 that leave whole, which misses. Another 5 of its slowest cases hadn't ended. No rate was checked for a precursor of Mo, Ru or Hf, on a native oxide, or for any precursor on a layer.", "definitions": "Energies are electronic ones, in eV, with no zero-point term. A binding energy, a top and a reaction energy count from the surface and the molecule apart, and are negative where they lie lower. A reaction's top is its highest saddle, or what stands in for one, and its products may lie higher still. Its barrier is that top above the whole molecule's bound state, as it's given. No barrier was searched between that state and the gas or a path's start, so the desorption barrier is taken as the binding's size. A reaction's values are those of the site where its path was followed, and its product may lie lower at another. A table of the fastest reaction's rates takes each method's own fastest at each temperature. But on a layer each reaction's way in from the gas was followed too, and gives the top where it's the harder step. A layer's loss counts from the intact layer, with any co-reactant apart. It's that of one of the better-held molecules, so a weaker one may go sooner, and the last ones later. A method that has no value for it is given r²SCAN+rVV10's in the fates. Those and the uptakes are a freshly dosed layer's, before any co-reactant. A star marks what is bound to the surface, and ·H a molecule or ligand that has taken up a hydrogen.", "rates": {"about": "Rates are by transition-state theory, from each named method's energies on r²SCAN+rVV10's structures, with a value for each temperature. The spread is the range of the methods' logarithms. rev-vdW-DF2 and optB88-vdW are close kin, so their agreement shows little. Gases are ideal, with their translation, rigid rotation, symmetry number and spin. Calculated vibrations are r²SCAN+rVV10's harmonic ones, of the whole molecule and of the surface's light atoms that it engages. A small imaginary one counts as real, and any under 50 cm⁻¹ is raised to that. Estimated vibrations come from a rule of ours, which turns a gas's rigid motions into soft vibrations and is fitted to calculated ones, so their prefactors are only typical ones. On 919 calculated states, most of them outside that fit, it misses the free energy's thermal part by 12% on average (about 13-fold in a rate at 280 °C), and by far more with bulky ligands, so it's shifted to match a like calculated state where there is one. For a bulky precursor that is bonded or reacting on an insulator's layer, that shift instead comes from fits of ours to how tightly its structure is held, made on about 4,000 calculated states. With each face left out in turn, they miss those states' thermal part by 5% on average (about threefold in a rate at 250 °C). They're less sure in the most crowded states, and at a top that is no saddle. On a conductor's layer the same fits are used, and are less sure, since they were made on insulators. They're corrected there by half of their mean miss on the clean face, for that precursor or else for others. Every site is taken to cover 0.2 nm², to match the calculated one, to ignore its neighbours and to trap each molecule that strikes it while it's empty. Desorption follows from that by detailed balance. “At once” marks a constant over kT/h, about 10¹³ s⁻¹, where this theory fails and no spread is given. A reaction's rate is how fast an unreacted site is converted for good, if that were its only reaction. A product can fall back until its by-product leaves, or until a further step uses it up, which is assumed to take a second. Only the time that a site spends unreacted is counted, so a rate can exceed that step's. A layer's group that leaves as a molecule counts as lost only once it's in the gas. An H atom that splits off an arriving molecule on a metal is assumed not to return. The rate includes the wait for a molecule, so it can't exceed the collisions, and methods that all reach that limit may still differ on the barrier. Tunnelling, other conformers and a weakly bound molecule's free gliding are left out, so the spread isn't the whole error. These are single steps on an ideal face, and not rates of growth.", "celsius": [150, 250, 350], "pressures_Pa": {"precursor": 10, "inhibitor": 100, "co-reactant": 100}}, "surfaces": {"Cu(111)": {"is": "bare Cu(111)", "work_function_eV": {"r²SCAN+rVV10": 4.94}}, "HfO₂": {"is": "amorphous HfO₂ with 6.7 OH per nm²", "note": "This is one patch of 1.2 nm² of one glass, whose sites differ from each other and from other patches'.", "slab's_band_edges_from_the_vacuum_eV": {"r²SCAN+rVV10": {"highest_filled": -5.69, "lowest_empty": -1.4}, "HSE06-D3(BJ)": {"highest_filled": -6.39, "lowest_empty": -1.07}}}}, "precursor_on_the_clean_surfaces": {"Cu(111)": {"cell": "1.48 nm², 108 atoms before the gas, 3×3 k-points and 510 eV", "whole_molecule": {"held_by": "3 bonds between its Hf and the face's Cu and 2 bonds between its N and the face's Cu", "shortest_distances_Å": {"its Hf to the face's Cu": 3.02, "its N to the face's Cu": 2.22}, "its_most_stretched_bond": "Hf–N, by 4%", "bader_charge_of_the_bound_molecule_e": 0.11, "binding_energy_eV": {"r²SCAN+rVV10": -1.93, "rev-vdW-DF2": -1.32, "optB88-vdW": -1.54, "spread": "0.61 eV (32%)"}, "vibrations": "calculated", "desorption": {"log10_prefactor_per_second_at_250_C": 21.7, "log10_rate_constant_per_second": {"r²SCAN+rVV10": [-0.3, 3.9, 6.7], "rev-vdW-DF2": [6.9, 9.7, 11.6], "optB88-vdW": [4.3, 7.7, 9.9], "spread": [7.2, 5.8, 4.9]}}}, "fastest_reaction_by_r²SCAN+rVV10_at_250_C": {"equation": "Hf(NEtMe)₄ → C₁₂H₃₁HfN₄* + H*, by C–H scission", "doubts": ["Some of these results are doubtful; see the notes after them."], "sort": "scission of one of its C–H bonds", "lengths_at_its_top_Å": {"C–H, parting": 1.64}, "bader_charge_of_the_gas's_atoms_at_its_end_e": 0.3, "barrier_eV": {"r²SCAN+rVV10": 0.6, "rev-vdW-DF2": 0.56, "optB88-vdW": 0.61, "spread": "0.05 eV (8%)"}, "top_eV": {"r²SCAN+rVV10": -1.33, "rev-vdW-DF2": -0.76, "optB88-vdW": -0.93, "spread": "0.57 eV (43%)"}, "vibrations": "calculated and estimated", "log10_prefactor_per_second_at_250_C": 13.6, "notes_on_the_results": {"doubts": ["By r²SCAN+rVV10 at 250 °C its H could return within a second, so its rate holds only if that H is carried off."]}}, "log10_rate_of_the_fastest_reaction_per_site_per_second": {"r²SCAN+rVV10": [4.1, 4.1, 4.0], "rev-vdW-DF2": [4.1, 3.6, 2.6], "optB88-vdW": [4.1, 4.0, 3.7], "spread": [0.0, 0.5, 1.4]}, "other_reactions": [{"equation": "Hf(NEtMe)₄ → Hf(NEtMe)₃* + NEtMe*", "doubts": ["Some of these results are doubtful; see the notes after them."], "r²SCAN+rVV10": {"top_eV": -1.52}, "notes_on_the_results": {"doubts": ["At 250 °C its product mostly falls back.", "Its reaction energy is that of a lower form of the product, to which no way was calculated."]}}]}, "HfO₂": {"cell": "1.19 nm², 105 atoms before the gas, 1×1 k-points and 540 eV", "doubts": ["Some of these results are doubtful; see the notes after them."], "whole_molecule": {"held_by": "1 bond between its Hf and the face's O, 1 bond between its N and the face's Hf and 1 hydrogen bond between its N and the face's H", "shortest_distances_Å": {"its Hf to the face's O": 2.15, "its N to the face's Hf": 2.41, "its N to the face's H": 1.9}, "its_most_stretched_bond": "Hf–N, by 13%", "bader_charge_of_the_bound_molecule_e": 0.06, "binding_energy_eV": {"r²SCAN+rVV10": -2.19, "rev-vdW-DF2": -1.8, "optB88-vdW": -2.23, "HSE06-D3(BJ)": -2.26, "ωB97M-V": -2.36, "spread": "0.56 eV (26%)"}, "vibrations": "calculated", "desorption": {"log10_prefactor_per_second_at_250_C": 23.3, "log10_rate_constant_per_second": {"r²SCAN+rVV10": [-1.6, 3.2, 6.4], "rev-vdW-DF2": [3.2, 7.0, 9.6], "optB88-vdW": [-2.0, 2.9, 6.1], "HSE06-D3(BJ)": [-2.3, 2.6, 5.9], "ωB97M-V": [-3.5, 1.6, 5.1], "spread": [6.7, 5.4, 4.5]}}}, "fastest_reaction_by_r²SCAN+rVV10_at_250_C": {"equation": "O–H* + Hf(NEtMe)₄ → O–Hf(NEtMe)₃* + HNEtMe", "doubts": ["Some of these results are doubtful; see the notes after them."], "sort": "exchange of its NEtMe with the face's O–H", "lengths_at_its_top_Å": {"O–H, parting": 1.12, "H–N, forming": 1.46, "Hf–O, forming": 2.67}, "barrier_eV": {"r²SCAN+rVV10": 0.04, "rev-vdW-DF2": 0.04, "optB88-vdW": 0.05, "HSE06-D3(BJ)": 0.07, "ωB97M-V": 0.11, "spread": "0.07 eV"}, "top_eV": {"r²SCAN+rVV10": -2.16, "rev-vdW-DF2": -1.76, "optB88-vdW": -2.18, "HSE06-D3(BJ)": -2.19, "ωB97M-V": -2.25, "spread": "0.49 eV (23%)"}, "reaction_energy_with_the_by_product_in_the_gas_eV": {"r²SCAN+rVV10": -2.32, "rev-vdW-DF2": -1.95, "optB88-vdW": -2.33, "HSE06-D3(BJ)": -2.55, "ωB97M-V": -2.5, "spread": "0.60 eV (26%)"}, "vibrations": "calculated", "log10_prefactor_per_second_at_250_C": 12.3, "notes_on_the_results": {"doubts": ["On its path the molecule comes near its periodic image, so the values include that contact."]}}, "log10_rate_of_the_fastest_reaction_per_site_per_second": {"r²SCAN+rVV10": [4.1, 4.1, 4.0], "rev-vdW-DF2": [4.1, 4.1, 4.0], "optB88-vdW": [4.1, 4.1, 4.0], "HSE06-D3(BJ)": [4.1, 4.1, 4.0], "ωB97M-V": [4.1, 4.1, 4.0], "spread": [0.0, 0.0, 0.0]}, "other_reactions": [{"equation": "Hf(NEtMe)₄ → HfC₁₂H₃₂N₄(H)*, with what it took from the face in brackets", "doubts": ["Its top is the highest structure on the lowest way through all that DFT's search calculated, and may be no true saddle."], "r²SCAN+rVV10": {"top_eV": -2.16}}, {"equation": "Hf(NEtMe)₄ → Hf(NEtMe)₃* + NEtMe*", "notes_on_the_results": {"doubts": ["At 250 °C its product mostly falls back."]}}], "notes_on_the_results": {"doubts": ["The bound molecule comes within 2.6 Å of its periodic image, so its energy includes that contact.", "The face has rearranged under the bound molecule, in that 1 of its Hf–O bonds parted. The binding includes that, and no barrier to it was searched for."]}}}, "inhibitor_on_the_clean_surfaces": {"Cu(111)": {"cell": "0.88 nm², 64 atoms before the gas, 4×4 k-points and 510 eV", "whole_molecule": {"held_by": "6 bonds between its C and the face's Cu", "shortest_distances_Å": {"its C to the face's Cu": 2.06}, "its_most_stretched_bond": "C–C, by 14%", "bader_charge_of_the_bound_molecule_e": -0.64, "binding_energy_eV": {"r²SCAN+rVV10": -1.9, "rev-vdW-DF2": -1.41, "optB88-vdW": -1.36, "spread": "0.54 eV (28%)"}, "vibrations": "calculated", "desorption": {"log10_prefactor_per_second_at_250_C": 18.7, "log10_rate_constant_per_second": {"r²SCAN+rVV10": [-3.5, 0.7, 3.6], "rev-vdW-DF2": [2.3, 5.4, 7.5], "optB88-vdW": [3.0, 6.0, 8.0], "spread": [6.5, 5.3, 4.4]}}}, "fastest_reaction_by_r²SCAN+rVV10_at_250_C": {"equation": "hexyne → C₆H₉* + H*, by C–H scission", "doubts": ["Some of these results are doubtful; see the notes after them."], "sort": "scission of one of its C–H bonds", "lengths_at_its_top_Å": {"C–H, parting": 1.68}, "bader_charge_of_the_gas's_atoms_at_its_end_e": -0.85, "barrier_eV": {"r²SCAN+rVV10": 1.2, "rev-vdW-DF2": 1.21, "optB88-vdW": 1.3, "spread": "0.10 eV (8%)"}, "top_eV": {"r²SCAN+rVV10": -0.71, "rev-vdW-DF2": -0.2, "optB88-vdW": -0.06, "spread": "0.65 eV (92%)"}, "reaction_energy_eV": {"r²SCAN+rVV10": -1.31, "rev-vdW-DF2": -0.74, "optB88-vdW": -0.63, "spread": "0.68 eV (52%)"}, "vibrations": "calculated", "log10_prefactor_per_second_at_250_C": 13.7, "notes_on_the_results": {"doubts": ["By r²SCAN+rVV10 at 250 °C its H could return within a second, so its rate holds only if that H is carried off.", "Its reaction energy is that of a lower form of the product, to which no way was calculated."]}}, "log10_rate_of_the_fastest_reaction_per_site_per_second": {"r²SCAN+rVV10": [1.2, 3.6, 5.0], "rev-vdW-DF2": [1.0, 3.1, 2.9], "optB88-vdW": [0.0, 1.9, 1.7], "spread": [1.2, 1.7, 3.3]}}, "HfO₂": {"cell": "1.19 nm², 105 atoms before the gas, 1×1 k-points and 540 eV", "whole_molecule": {"held_by": "no bond or hydrogen bond, going by distances", "shortest_distances_Å": {"its C to the face's Hf": 2.91}, "bader_charge_of_the_bound_molecule_e": 0.02, "binding_energy_eV": {"r²SCAN+rVV10": -0.95, "rev-vdW-DF2": -0.77, "optB88-vdW": -1.01, "HSE06-D3(BJ)": -1.05, "ωB97M-V": -1.04, "spread": "0.28 eV (29%)"}, "vibrations": "calculated", "desorption": {"log10_prefactor_per_second_at_250_C": 17.0, "log10_rate_constant_per_second": {"r²SCAN+rVV10": [6.9, 8.8, 10.1], "rev-vdW-DF2": [9.0, 10.6, 11.6], "optB88-vdW": [6.2, 8.3, 9.6], "HSE06-D3(BJ)": [5.7, 7.9, 9.3], "ωB97M-V": [5.9, 8.0, 9.4], "spread": [3.3, 2.7, 2.3]}}}, "fastest_reaction_by_r²SCAN+rVV10_at_250_C": {"equation": "O–H* + hexyne → O–(hexyne·H)*", "doubts": ["Some of these results are doubtful; see the notes after them."], "sort": "addition of the face's O–H across its C≡C bond", "lengths_at_its_top_Å": {"O–H, parting": 0.99, "O–H, forming": 1.73, "O–C, forming": 2.08}, "bader_charge_of_the_gas's_atoms_at_its_end_e": 0.55, "barrier_eV": {"r²SCAN+rVV10": 1.72, "rev-vdW-DF2": 1.65, "optB88-vdW": 1.7, "HSE06-D3(BJ)": 1.89, "ωB97M-V": 1.97, "spread": "0.32 eV (19%)"}, "top_eV": {"r²SCAN+rVV10": 0.77, "rev-vdW-DF2": 0.88, "optB88-vdW": 0.69, "HSE06-D3(BJ)": 0.84, "ωB97M-V": 0.93, "spread": "0.24 eV (31%)"}, "reaction_energy_eV": {"r²SCAN+rVV10": -1.93, "rev-vdW-DF2": -1.78, "optB88-vdW": -1.92, "HSE06-D3(BJ)": -2.05, "ωB97M-V": -1.83, "spread": "0.27 eV (14%)"}, "vibrations": "calculated", "log10_prefactor_per_second_at_250_C": 10.8, "notes_on_the_results": {"doubts": ["Its top is that of an earlier step, on the one way that DFT traced back from its path's start, and another way might be lower."]}}, "log10_rate_of_the_fastest_reaction_per_site_per_second": {"r²SCAN+rVV10": [-10.8, -8.9, -7.6], "rev-vdW-DF2": [-12.0, -9.9, -8.5], "optB88-vdW": [-9.8, -8.1, -6.9], "HSE06-D3(BJ)": [-11.8, -9.6, -8.2], "ωB97M-V": [-12.8, -10.4, -8.9], "spread": [3.0, 2.3, 2.0]}}}, "inhibitor_layers": {"Cu(111)": {"form": "a layer of C₆H₉ from hexyne, held by C–Cu bonds (hexyne → C₆H₉* + ½ H₂)", "molecules_in_the_cell": 4, "molecules_per_nm2": 2.7, "height_Å": 4.5, "bonds_to_the_face": {"C–Cu": {"for_each_molecule": 7.0, "mean_Å": 2.12}}, "share_of_the_face_hidden_from_above": 0.88, "widest_opening_from_above_Å": 2.2, "widest_opening_with_one_missing_Å": 3.4, "energy_of_adding_the_first_eV": {"r²SCAN+rVV10": -0.95, "rev-vdW-DF2": -0.55, "optB88-vdW": -0.5, "spread": "0.45 eV (47%)"}, "loss_by_H₂O": {"equation": "C₆H₉* + H₂O → hexyne + OH*", "doubts": ["Some of these results are doubtful; see the notes after them."], "top_eV": {"r²SCAN+rVV10": 0.21, "rev-vdW-DF2": 0.33, "optB88-vdW": 0.29, "spread": "0.12 eV (57%)"}, "reaction_energy_with_the_by_product_in_the_gas_eV": {"r²SCAN+rVV10": 0.67, "rev-vdW-DF2": 0.56, "optB88-vdW": 0.51, "spread": "0.16 eV (24%)"}, "vibrations": "calculated", "log10_rate_per_molecule_per_second": {"r²SCAN+rVV10": [-1.1, -0.1, 0.2], "rev-vdW-DF2": [-1.7, -1.1, -0.7], "optB88-vdW": [-1.3, -0.7, -0.4], "spread": [0.6, 1.0, 0.9]}, "notes_on_the_results": {"doubts": ["A stretch of its way has no located saddle, and a higher one may lie there.", "The layer is crowded, in that its weakest molecule gains 0.4 eV less than a lone one in r²SCAN+rVV10. Any one molecule's loss can relieve that, so a fast loss may only thin the layer."]}}}, "HfO₂": {"no_layer": "No layer was built, since by r²SCAN+rVV10 the whole molecule leaves within a second even at 100 °C, and no reaction that was found would leave a lasting product within an hour at 1 kPa and up to 400 °C."}}, "precursor_on_a_full_layer": {"Cu(111)": {"note": "These take the layer as given, though r²SCAN+rVV10 doesn't show it to stay at 150 °C.", "cell": "1.48 nm², with 168 atoms in the slab and its layer, 2×2 k-points and a cutoff of 510 eV", "not_searched": ["No attack on the inhibitor was searched, since none of the usual sorts suits it and this precursor."], "whole_molecule": {"held_by": "no bond or hydrogen bond, going by distances", "shortest_distances_Å": {"its N to an inhibitor's H": 2.61}, "height_of_its_Hf_above_the_undisturbed_layer's_highest_heavy_atom_Å": 3.1, "bader_charge_of_the_bound_molecule_e": 0.01, "binding_energy_eV": {"r²SCAN+rVV10": -0.81, "rev-vdW-DF2": -0.67, "optB88-vdW": -1.03, "spread": "0.36 eV (44%)"}, "vibrations": "estimated", "desorption": {"log10_rate_constant_per_second": {"r²SCAN+rVV10": [12.1, "at once", "at once"], "rev-vdW-DF2": ["at once", "at once", "at once"], "optB88-vdW": [9.5, 11.6, 13.0]}}}, "fastest_reaction_by_r²SCAN+rVV10_at_250_C": {"equation": "Hf(NEtMe)₄ → C₁₂H₃₁HfN₄* + H*, by C–H scission", "doubts": ["Some of these results are doubtful; see the notes after them."], "sort": "scission of one of its C–H bonds", "lengths_at_its_top_Å": {"C–H, parting": 2.04}, "barrier_eV": {"r²SCAN+rVV10": 1.58, "rev-vdW-DF2": 1.61, "optB88-vdW": 1.64, "spread": "0.06 eV (4%)"}, "top_eV": {"r²SCAN+rVV10": 0.77, "rev-vdW-DF2": 0.95, "optB88-vdW": 0.61, "spread": "0.34 eV (44%)"}, "reaction_energy_eV": {"r²SCAN+rVV10": 0.6, "rev-vdW-DF2": 0.76, "optB88-vdW": 0.41, "spread": "0.35 eV (58%)"}, "vibrations": "estimated", "log10_prefactor_per_second_at_250_C": 13.1, "notes_on_the_results": {"doubts": ["By r²SCAN+rVV10 at 250 °C its H could return within a second, so its rate holds only if that H is carried off.", "Its saddle wasn't followed down to the reactants and the products.", "Its product has a HfC₁₂H₃₁N₄ with no bond to the face or the layer. Whether that would stay wasn't calculated.", "The search moved inhibitors by up to 2.0 Å across the face, and the energies include that. No barrier to those moves was calculated, so the layer may block more than this shows."]}}, "log10_rate_of_the_fastest_reaction_per_site_per_second": {"r²SCAN+rVV10": [-12.2, -10.6, -9.5], "rev-vdW-DF2": [-14.3, -12.3, -10.9], "optB88-vdW": [-10.3, -9.0, -8.1], "spread": [4.0, 3.3, 2.8]}, "other_reactions": [{"equation": "Hf(NEtMe)₄ → Hf(NEtMe)₃* + NEtMe*", "doubts": ["Some of these results are doubtful; see the notes after them."], "r²SCAN+rVV10": {"top_eV": 2.04, "reaction_energy_eV": 1.09}, "notes_on_the_results": {"doubts": ["At 250 °C its product mostly falls back.", "Its saddle wasn't followed down to the reactants and the products."]}}]}}, "precursor_on_a_layer_with_one_molecule_missing": {"Cu(111)": {"note": "These take the layer as given, though r²SCAN+rVV10 doesn't show it to stay at 150 °C.", "cell": "1.48 nm², with 153 atoms in the slab and its layer, 2×2 k-points and a cutoff of 510 eV", "not_searched": ["No attack on the inhibitor was searched, since none of the usual sorts suits it and this precursor."], "whole_molecule": {"held_by": "no bond or hydrogen bond, going by distances", "shortest_distances_Å": {"its H to the face's Cu": 2.54}, "height_of_its_Hf_above_the_undisturbed_layer's_highest_heavy_atom_Å": 2.8, "bader_charge_of_the_bound_molecule_e": -0.01, "binding_energy_eV": {"r²SCAN+rVV10": -1.08, "rev-vdW-DF2": -0.91, "optB88-vdW": -1.31, "spread": "0.40 eV (37%)"}, "vibrations": "estimated", "desorption": {"log10_prefactor_per_second_at_250_C": 20.4, "log10_rate_constant_per_second": {"r²SCAN+rVV10": [8.9, 11.1, 12.6], "rev-vdW-DF2": [10.9, 12.8, "at once"], "optB88-vdW": [6.1, 8.9, 10.7], "spread": [4.8, 3.9, null]}}}, "fastest_reaction_by_r²SCAN+rVV10_at_250_C": {"equation": "Hf(NEtMe)₄ → C₁₂H₃₁HfN₄* + H*, by C–H scission", "doubts": ["Some of these results are doubtful; see the notes after them."], "sort": "scission of one of its C–H bonds", "lengths_at_its_top_Å": {"C–H, parting": 2.07}, "barrier_eV": {"r²SCAN+rVV10": 1.23, "rev-vdW-DF2": 1.29, "optB88-vdW": 1.35, "spread": "0.12 eV (10%)"}, "top_eV": {"r²SCAN+rVV10": 0.15, "rev-vdW-DF2": 0.38, "optB88-vdW": 0.04, "spread": "0.34 eV (227%)"}, "reaction_energy_eV": {"r²SCAN+rVV10": 0.04, "rev-vdW-DF2": 0.23, "optB88-vdW": -0.09, "spread": "0.32 eV"}, "vibrations": "estimated", "log10_prefactor_per_second_at_250_C": 13.5, "notes_on_the_results": {"doubts": ["By r²SCAN+rVV10 at 250 °C its H could return within a second, so its rate holds only if that H is carried off.", "Its product has a HfC₁₂H₃₁N₄ with no bond to the face or the layer. Whether that would stay wasn't calculated.", "The search moved inhibitors by up to 2.5 Å across the face, and the energies include that. No barrier to those moves was calculated, so the layer may block more than this shows."]}}, "log10_rate_of_the_fastest_reaction_per_site_per_second": {"r²SCAN+rVV10": [-4.4, -4.2, -4.0], "rev-vdW-DF2": [-7.1, -6.4, -5.8], "optB88-vdW": [-3.1, -3.1, -3.1], "spread": [4.0, 3.3, 2.7]}, "other_reactions": [{"equation": "Hf(NEtMe)₄ → Hf(NEtMe)₃* + NEtMe*", "doubts": ["Some of these results are doubtful; see the notes after them."], "r²SCAN+rVV10": {"top_eV": 1.1, "reaction_energy_eV": 0.4}, "notes_on_the_results": {"doubts": ["At 250 °C its product mostly falls back.", "The search moved inhibitors by up to 2.1 Å across the face, and the energies include that. No barrier to those moves was calculated, so the layer may block more than this shows."]}}]}}, "comparison": {"about": "These are calculated steps on ideal slabs, and no forecast of whether or where a film grows, even where the methods agree. A rule that we built on such steps called 22 of 50 published cases of selective deposition rightly (44%), where always saying “no selectivity” gets 25. What follows comes from the same states as the rates above. The precursor's uptake is how often an empty site gains it for at least a second. Where the bound molecule stays that long, every collision is assumed to count, less any that a calculated saddle before that state turns back. Otherwise it's the collisions times the chance of its likeliest reaction that leaves its central atom there. It has a range where a product can fall back or carry that atom off, or where the whole molecule, if it ignored its neighbours, would fill most sites but leaves within a second, as the further step that uses that state up takes a second or no time. Where r²SCAN+rVV10 has a by-product leave within that second, its calculated exit is the further step, and gives no range. By our own criterion the inhibitor stays where a lone molecule takes the layer's form within 100 s at 100 Pa, and then can't return to the gas within a second. A form that loses an H to a metal, or an acidic one to a bare metallic nitride's N or a metal's adsorbed O (whose hop to the metal is assumed), stays instead unless it's over 0.2 eV uphill in free energy, with that H adsorbed or gone as H₂ at 0.1 Pa, and always where we lack the H's energy. The layer is then taken to be complete, unless heat removes one of its molecules, or takes one over the top of a scission on a metal (other than a β hydrogen's), within a second, which may only thin it, and the precursor then has no rate. Nor has it where a form that wouldn't last crosses such a top, or loses one of two fragments other than H, sooner than it returns to the gas. Otherwise, where no form stays the surface is taken to be clean, though a few molecules may still break there, and where only another form does, whose layer wasn't calculated, the precursor has no rate. A layer is full by our own cut-off on what a further molecule gains, and a missing molecule's site is as it was before the inhibitor came. Further bonds, cross-links and reactions of a molecule's leftover ligands are left out, and only a few sorts of loss were searched. A form that has given off a by-product is assumed not to return, though on a hydroxylated oxide it might, by taking a neighbouring OH's proton.", "the_inhibitor's_fate": {"Cu(111)": {"note": "These leave out its decomposition, which has no calculated rate.", "r²SCAN+rVV10": ["stays in another form", "stays unless it decomposes", "stays unless it decomposes"], "rev-vdW-DF2": ["stays but may not fill its layer", "stays but may not fill its layer", "stays only if its by-product can't return"], "optB88-vdW": ["stays but may not fill its layer", "stays only if its by-product can't return", "stays only if its by-product can't return"]}, "HfO₂": {"r²SCAN+rVV10": ["reacts too slowly to stay", "reacts too slowly to stay", "reacts too slowly to stay"], "rev-vdW-DF2": ["reacts too slowly to stay", "reacts too slowly to stay", "reacts too slowly to stay"], "optB88-vdW": ["reacts too slowly to stay", "reacts too slowly to stay", "reacts too slowly to stay"], "HSE06-D3(BJ)": ["reacts too slowly to stay", "reacts too slowly to stay", "reacts too slowly to stay"], "ωB97M-V": ["reacts too slowly to stay", "reacts too slowly to stay", "reacts too slowly to stay"]}}, "log10_of_the_precursor's_uptake_on_Cu(111)_over_that_on_HfO₂": {"without the inhibitor": {"r²SCAN+rVV10": [0.0, 0.0, 0.0], "rev-vdW-DF2": [0.0, -0.4, -1.5], "optB88-vdW": [0.0, 0.0, -0.3], "spread": [0.0, 0.4, 1.5]}}, "at_250_C": {"the inhibitor": "By r²SCAN+rVV10, on Cu(111) the inhibitor stays unless it decomposes, and on HfO₂ it reacts too slowly to stay. On Cu(111) the layer's form lasts only if the H that it loses is carried off. On Cu(111) H₂O removes a better-held molecule of the layer in very roughly 10^0 s (C₆H₉* + H₂O → hexyne + OH*, +0.7 eV), which may only thin it, as it's crowded. What that leaves can differ from the calculated gap. On Cu(111) no rate is given for the layer's loss by heat.", "without the inhibitor": "By r²SCAN+rVV10, on Cu(111) the precursor is taken up by reacting (Hf(NEtMe)₄ → C₁₂H₃₁HfN₄* + H*, by C–H scission), at about 10^4 s⁻¹. On Cu(111) that holds only if the H that it loses doesn't return. On HfO₂ the precursor is taken up by reacting (O–H* + Hf(NEtMe)₄ → O–Hf(NEtMe)₃* + HNEtMe), at about 10^4 s⁻¹. Its calculated uptake is within tenfold on the two by all 3 methods. It's over 1 s⁻¹ on both by all 3 methods."}}, "run_times": {"about": "Measured hours of all the calculations that this pair draws on, most of which other records share. A card is a GPU.", "programs": ["dft", "dft", "PET-MAD-S 1.6.0", "dft-python", "simple-dftd3 1.7"], "r²SCAN+rVV10": {"core_hours": 2207.41}, "rev-vdW-DF2": {"core_hours": 208.21}, "optB88-vdW": {"core_hours": 185.09}, "HSE06-D3(BJ)": {"core_hours": 8.83, "card_hours": 0.1}, "ωB97M-V": {"core_hours": 22.16, "card_hours": 0.23}, "searches, and other runs": {"core_hours": 547.87, "card_hours": 0.26}}}